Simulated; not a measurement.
{"material": "amorphous Fe₇₉B₁₅C₆", "nominal_atomic_percent": {"B": 15.0, "C": 6.0, "Fe": 79.0}, "how_its_cells_were_made": "The learned potential PET-OMat-S 1.0 cooled 4 melts of about 100 atoms (starting temperature 2400 to 2600 K) at 67 to 72 K/ps, with its pressure corrected to DFT's, to 45% of their starting temperature, and then to 300 K in a few ps. VASP, in r²SCAN at one k-point, with collinear spin from a ferromagnetic start, then relaxed each glass's atoms and volume at 0 K. So fast a quench leaves more disorder than a real glass has, and the composition may really crystallise or unmix.", "cell": "Number 4 of 4. One cell's values scatter about the glass's.", "atoms_in_the_cell": {"B": 14, "C": 6, "Fe": 77}, "structure": {"method": "A learned potential's quench, relaxed in r²SCAN by VASP.", "cubic_cell_side_angstrom": 10.069, "positions_angstrom": {"B": [[9.55, 7.08, 0.49], [1.12, 0.56, 9.73], [6.53, 6.37, 9.99], [6.69, 9.94, 9.4], [4.85, 0.64, 2.02], [8.66, 6.88, 3.22], [5.12, 6.7, 3.71], [0.59, 3.66, 2.19], [2.71, 6.87, 8.62], [4.89, 2.92, 7.05], [9.97, 6.22, 6.85], [2.46, 4.51, 5.61], [2.08, 8.52, 2.07], [3.54, 1.74, 6.18]], "C": [[1.64, 0.99, 3.95], [4.15, 9.36, 8.18], [7.75, 9.55, 3.42], [8.46, 2.13, 0.71], [9.14, 9.37, 6.28], [2.74, 7.74, 5.69]], "Fe": [[5.31, 6.62, 1.6], [7.13, 2.64, 6.55], [0.24, 4.44, 8.2], [6.51, 1.82, 0.91], [8.33, 1.09, 2.49], [9.97, 9.51, 8.28], [6.2, 1.78, 8.53], [6.8, 7.82, 3.37], [2.63, 0.31, 1.26], [0.01, 2.39, 3.76], [0.36, 4.49, 5.65], [4.55, 5.84, 9.47], [1.98, 4.59, 3.54], [1.96, 6.01, 6.93], [8.15, 3.2, 9.14], [9.35, 8.59, 4.32], [6.1, 4.34, 0.99], [0.28, 1.95, 1.11], [1.86, 2.45, 5.23], [8.02, 6.12, 1.43], [1.13, 6.64, 4.75], [8.54, 6.29, 5.18], [4.07, 3.33, 5.01], [6.25, 4.31, 8.29], [6.25, 2.75, 3.45], [7.2, 9.01, 5.48], [3.22, 4.7, 1.28], [6.95, 5.36, 3.41], [4.64, 0.4, 10.04], [5.93, 9.17, 7.56], [2.74, 7.16, 0.56], [3.08, 6.74, 2.91], [8.72, 8.53, 1.89], [9.63, 2.47, 6.54], [0.05, 2.1, 8.8], [3.7, 6.1, 5.09], [4.3, 2.54, 1.69], [0.49, 0.4, 5.45], [4.26, 8.75, 2.34], [0.59, 7.1, 2.39], [3.2, 9.7, 6.32], [5.24, 8.18, 9.69], [0.62, 8.81, 0.51], [8.6, 0.4, 10.02], [2.49, 9.07, 9.03], [3.71, 0.93, 3.99], [3.99, 7.59, 7.26], [0.96, 8.31, 6.55], [4.58, 8.52, 4.77], [2.09, 8.94, 4.14], [3.96, 1.21, 8.03], [8.0, 0.54, 7.45], [4.65, 4.7, 3.17], [6.18, 6.87, 5.63], [6.39, 6.68, 7.95], [8.51, 7.71, 7.14], [5.52, 0.99, 5.88], [2.32, 4.94, 9.18], [6.02, 0.25, 3.64], [0.56, 0.01, 2.65], [1.65, 0.99, 7.53], [6.56, 9.41, 1.4], [8.24, 3.61, 4.67], [2.29, 2.45, 9.99], [4.18, 5.02, 7.21], [8.23, 4.82, 6.96], [8.18, 1.02, 4.9], [4.37, 3.29, 9.3], [2.2, 2.41, 2.64], [8.42, 3.59, 1.93], [8.38, 5.72, 9.21], [7.94, 8.17, 9.55], [0.58, 7.01, 8.81], [6.05, 4.52, 5.6], [0.37, 5.09, 0.65], [9.63, 5.07, 3.3], [2.42, 3.28, 7.38]]}}, "density": {"method": "The volume that VASP's r²SCAN gave after the learned potential's quench.", "known_error": "Against 31 measured amorphous metals it was 3% high on average, and its root-mean-square error in a change was 9%.", "g_per_cm3": 7.36}}